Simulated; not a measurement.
{"material": "amorphous SiO₂/largely crystalline HfO₂ with an oxide layer of 50% Ga and 50% Nb", "family": "dipole layers between amorphous silica and largely crystalline hafnia", "design": {"dopant": "Ga", "codopant": "Nb", "share": 50}, "added_cations_1e14_per_cm2": {"Ga": 3.63, "Nb": 3.63}, "method": "Learned potentials made this structure. NEP89 quenched the two films, and PET-MAD relaxed them, and then, with every mass set to 25 u, melted the middle of the stack at 5000 K, held it at 3200 K for 4.5 ps, cooled it to 1400 K in 9 ps and then to 100 K, and relaxed it. r²SCAN at 500 eV (PAW, Γ point, dipole correction) then relaxed it for up to 12 steps, towards 0.12 eV/Å. Atoms tagged 0 stayed where the potentials put them, and those tagged 2 moved as one body. The undoped stacks' and crystalline oxides' values were calculated beforehand in the DFT code, with the same PAW files. A threshold shift is the vacuum step of a blank, which is the same stack with a layer of HfO₂, less this stack's.", "check_against_measurements": "This method missed its check: for six elements, differences between mean shifts were 0.32 V off, where 0.25 was allowed and predicting no change gives 0.44. That supports a large change's direction, and not its size. The other quantities are unchecked. No measured shift was compared for Ga. No measured shift was compared for Nb.", "limits": "There is no silicon channel, gate metal or fixed charge, and the layer was put at the interface by hand. The potentials have no explicit long-range electrostatics. PET-MAD's energies favour large dipoles more than r²SCAN's do, so it probably exaggerates differences between layers. The slab's free faces can set its gap. The melt's height is fixed by an assumed volume for each oxide, which the added thickness mostly repeats.", "note": "This is one small glass. Its step scatters from glass to glass by 0.6 to 1.2 V, depending on the layer, so only the mean of many is a prediction. A state's shares are as the DFT code divides it among the atoms, and another division would give other shares.", "zero_of_the_shifts": "The blank only adds HfO₂ to HfO₂, which should shift nothing, yet its vacuum step lies 0.26 ± 0.05 V from that of the stack with no layer, for an unknown cause. So the zero of these shifts is unsure by about that much, and those from the blank were mostly more negative than the measured ones. This layer's mean shift is negative from the blank and positive from the stack with no layer, so the calculation doesn't show which way it moves a threshold.", "threshold_shift_of_all_cells_V": {"mean": -0.053, "standard_error": 0.07, "cells": 127, "mean_from_the_stack_with_no_layer": 0.209}, "r2SCAN": {"vacuum_step_hafnia_less_silica_eV": -1.992, "slab_gap_eV": 3.936, "highest_filled_state_shares": {"Si": 0.02, "O": 0.96, "Hf": 0.0, "Nb": 0.01, "Ga": 0.0}, "lowest_empty_state_shares": {"Si": 0.0, "O": 0.33, "Hf": 0.05, "Nb": 0.59, "Ga": 0.02}, "threshold_shift_V": 0.6, "largest_force_left_eV_per_angstrom": 0.099, "dopants": {"Ga": {"effective_coordination_number": 4.07, "oxygen_bond_angstrom": 1.865, "share_of_its_oxygens_on_Si": 0.29, "share_of_its_oxygens_on_Hf": 0.5}, "Nb": {"effective_coordination_number": 4.8, "oxygen_bond_angstrom": 1.94, "share_of_its_oxygens_on_Si": 0.11, "share_of_its_oxygens_on_Hf": 0.56}}, "Si_O_Si_bridges": 45, "oxygens_on_one_Si": 6, "O_O_bonds": 0}, "structure_from_the_learned_potentials": {"cell_angstrom": [10.5, 10.5, 29.0], "elements": "Si O O O O O O O O O Si Si O Si O O O O O Si O O Si Si Si O O Si O O O O O Si Si Si Si O O O Si O Si O O Si O Si O O O O O O O Si Si O O Si O Si Si O O Si O O O O O Si Hf Hf O Hf Hf O O O Hf O Hf O O O O O O O O O O O Hf Hf O O O O O O O O O O O Hf O O O Hf O Hf Hf O Hf O O Hf O Hf Hf O O Hf O O Hf O O Hf Hf O Hf O O O Hf O Hf O O Hf Nb O O O O Nb O O O O O Nb O O O Ga O O Ga Ga Nb O O Ga", "tags": "010010000000111110100001100110100011110101010110101010110010011000011110111212122212222222211122112221121221121212111212122211122111212111121221111111111111111111111111", "positions_angstrom": [[1.001, 0.464, 6.142], [0.676, 9.097, 9.853], [0.733, 9.462, 5.516], [10.414, 1.648, 5.801], [2.776, 8.382, 11.251], [9.079, 9.995, 8.48], [3.467, 5.588, 7.355], [7.79, 6.24, 5.154], [2.524, 7.428, 5.529], [0.857, 7.606, 7.467], [3.625, 1.691, 6.606], [9.263, 5.832, 5.737], [9.815, 2.171, 12.425], [4.085, 9.287, 11.524], [9.197, 0.289, 14.523], [9.32, 5.113, 11.682], [7.268, 6.587, 11.513], [1.061, 4.887, 7.704], [0.922, 9.954, 12.342], [0.24, 6.236, 8.097], [2.949, 3.075, 7.093], [9.174, 3.035, 7.834], [0.988, 7.881, 5.865], [7.793, 5.118, 11.095], [2.549, 3.771, 11.107], [4.939, 6.402, 5.206], [7.831, 2.153, 5.776], [9.185, 1.546, 11.007], [0.12, 6.24, 9.682], [4.55, 7.909, 7.286], [5.199, 2.124, 10.114], [6.599, 3.22, 7.834], [0.977, 0.293, 7.748], [2.572, 4.368, 7.967], [8.714, 1.274, 13.306], [0.075, 10.335, 9.014], [0.211, 5.866, 11.256], [7.439, 8.944, 10.301], [10.41, 6.859, 5.145], [5.378, 8.392, 11.907], [3.802, 6.824, 6.321], [8.157, 2.363, 10.062], [9.294, 2.764, 6.21], [7.898, 4.854, 9.486], [5.089, 1.95, 5.938], [6.443, 7.784, 10.852], [2.634, 3.91, 9.489], [7.906, 3.385, 8.811], [4.081, 4.142, 11.515], [3.947, 0.714, 7.84], [3.727, 10.238, 12.815], [9.305, 6.053, 7.361], [10.393, 1.052, 10.074], [6.349, 5.993, 7.316], [2.221, 2.284, 11.629], [5.339, 3.115, 11.463], [7.565, 9.588, 8.81], [6.233, 4.165, 5.38], [0.44, 7.346, 11.916], [6.339, 5.727, 5.71], [6.504, 0.295, 8.584], [5.01, 0.763, 9.162], [1.173, 8.7, 11.357], [2.498, 0.951, 5.694], [7.126, 8.416, 7.791], [6.422, 2.822, 6.247], [9.533, 4.225, 5.485], [9.225, 7.207, 14.968], [5.611, 7.186, 9.591], [6.704, 4.014, 11.569], [4.42, 10.155, 10.196], [5.906, 7.376, 8.022], [1.559, 0.608, 16.391], [9.015, 0.99, 19.989], [5.189, 8.99, 15.456], [8.822, 7.053, 23.427], [5.49, 6.349, 19.723], [1.818, 8.307, 21.842], [1.789, 7.425, 18.173], [1.821, 0.332, 22.037], [3.571, 9.719, 22.326], [5.32, 8.307, 21.844], [6.986, 3.552, 17.816], [0.074, 5.903, 23.85], [3.571, 3.096, 23.797], [8.821, 5.58, 22.041], [0.071, 8.343, 23.799], [5.319, 3.056, 21.841], [7.067, 3.095, 23.796], [7.07, 8.345, 23.802], [3.572, 0.656, 23.851], [9.248, 7.294, 17.79], [0.327, 2.073, 19.577], [3.79, 6.4, 15.994], [3.571, 4.468, 22.326], [0.071, 9.718, 22.329], [7.107, 0.361, 20.345], [3.584, 5.527, 20.155], [0.072, 3.094, 23.795], [7.07, 0.656, 23.855], [1.821, 3.058, 21.841], [7.13, 7.485, 19.512], [8.537, 2.34, 18.504], [3.572, 5.905, 23.853], [3.606, 10.114, 20.261], [8.82, 8.307, 21.844], [5.323, 0.331, 22.037], [0.105, 8.801, 18.507], [6.702, 6.947, 16.398], [5.32, 5.582, 22.038], [2.194, 0.906, 14.52], [7.07, 9.718, 22.331], [4.963, 1.149, 15.123], [1.822, 7.052, 23.424], [5.232, 0.785, 19.761], [10.49, 9.598, 16.439], [8.723, 0.878, 16.754], [8.82, 0.331, 22.042], [5.652, 10.295, 18.069], [5.322, 1.803, 23.424], [8.649, 4.863, 18.303], [8.821, 1.803, 23.426], [5.32, 7.053, 23.427], [7.069, 5.906, 23.851], [2.768, 1.99, 17.169], [1.916, 0.823, 19.924], [7.773, 9.531, 16.264], [0.072, 0.655, 23.851], [1.822, 1.804, 23.424], [1.893, 4.404, 18.357], [0.077, 10.06, 20.293], [1.664, 5.996, 19.682], [7.069, 4.468, 22.326], [0.024, 4.766, 20.088], [0.072, 4.468, 22.325], [9.006, 10.261, 18.432], [5.604, 2.552, 18.85], [7.155, 2.044, 16.415], [8.7, 6.314, 19.78], [1.824, 5.582, 22.034], [10.422, 3.605, 18.222], [3.567, 8.346, 23.796], [8.82, 3.057, 21.842], [3.721, 3.347, 18.154], [5.415, 5.522, 15.954], [3.411, 2.131, 19.749], [1.448, 4.874, 11.598], [5.286, 2.295, 12.859], [8.242, 0.508, 11.919], [5.904, 2.626, 14.669], [7.665, 2.292, 13.964], [4.749, 7.775, 18.165], [5.046, 3.532, 16.436], [2.79, 9.376, 16.044], [7.01, 5.008, 20.25], [8.887, 5.984, 16.396], [5.436, 5.129, 18.089], [10.325, 4.854, 16.465], [5.517, 4.636, 14.327], [9.256, 8.98, 15.215], [0.018, 7.31, 19.965], [7.483, 4.654, 16.081], [3.2, 7.848, 17.051], [3.883, 10.21, 14.723], [6.102, 8.814, 16.99], [1.612, 10.228, 18.298], [10.464, 1.936, 16.76], [2.032, 0.861, 12.698]]}, "structure_after_r2SCAN": {"cell_angstrom": [10.5, 10.5, 29.0], "elements": "Si O O O O O O O O O Si Si O Si O O O O O Si O O Si Si Si O O Si O O O O O Si Si Si Si O O O Si O Si O O Si O Si O O O O O O O Si Si O O Si O Si Si O O Si O O O O O Si Hf Hf O Hf Hf O O O Hf O Hf O O O O O O O O O O O Hf Hf O O O O O O O O O O O Hf O O O Hf O Hf Hf O Hf O O Hf O Hf Hf O O Hf O O Hf O O Hf Hf O Hf O O O Hf O Hf O O Hf Nb O O O O Nb O O O O O Nb O O O Ga O O Ga Ga Nb O O Ga", "tags": "010010000000111110100001100110100011110101010110101010110010011000011110111212122212222222211122112221121221121212111212122211122111212111121221111111111111111111111111", "positions_angstrom": [[1.001, 0.464, 6.142], [0.68, 9.109, 9.856], [0.733, 9.462, 5.516], [10.414, 1.648, 5.801], [2.78, 8.406, 11.257], [9.079, 9.995, 8.48], [3.467, 5.588, 7.355], [7.79, 6.24, 5.154], [2.524, 7.428, 5.529], [0.857, 7.606, 7.467], [3.625, 1.691, 6.606], [9.263, 5.832, 5.737], [9.821, 2.274, 12.338], [4.091, 9.314, 11.506], [9.251, 0.474, 14.47], [9.32, 5.152, 11.688], [7.253, 6.596, 11.516], [1.061, 4.887, 7.704], [0.931, 9.984, 12.34], [0.24, 6.236, 8.097], [2.949, 3.075, 7.093], [9.174, 3.035, 7.834], [0.988, 7.881, 5.865], [7.797, 5.136, 11.086], [2.553, 3.816, 11.088], [4.939, 6.402, 5.206], [7.831, 2.153, 5.776], [9.201, 1.572, 10.958], [0.114, 6.26, 9.683], [4.55, 7.909, 7.286], [5.185, 2.139, 10.09], [6.599, 3.22, 7.834], [0.977, 0.293, 7.748], [2.572, 4.368, 7.967], [8.727, 1.405, 13.238], [0.076, 10.333, 9.004], [0.212, 5.896, 11.256], [7.438, 8.952, 10.305], [10.41, 6.859, 5.145], [5.377, 8.418, 11.906], [3.802, 6.824, 6.321], [8.132, 2.346, 10.039], [9.294, 2.764, 6.21], [7.922, 4.856, 9.483], [5.089, 1.95, 5.938], [6.437, 7.797, 10.851], [2.648, 3.94, 9.484], [7.906, 3.385, 8.811], [4.084, 4.186, 11.494], [3.947, 0.714, 7.84], [3.737, 10.311, 12.759], [9.305, 6.053, 7.361], [10.41, 1.067, 10.044], [6.349, 5.993, 7.316], [2.221, 2.318, 11.556], [5.328, 3.144, 11.422], [7.565, 9.588, 8.81], [6.233, 4.165, 5.38], [0.446, 7.373, 11.916], [6.339, 5.727, 5.71], [6.504, 0.295, 8.584], [5.012, 0.77, 9.147], [1.179, 8.725, 11.36], [2.498, 0.951, 5.694], [7.126, 8.416, 7.791], [6.422, 2.822, 6.247], [9.533, 4.225, 5.485], [9.257, 7.403, 14.843], [5.609, 7.194, 9.593], [6.704, 4.024, 11.532], [4.424, 10.154, 10.169], [5.906, 7.376, 8.022], [1.586, 0.809, 16.29], [9.064, 1.222, 19.845], [5.232, 9.165, 15.337], [8.87, 7.31, 23.287], [5.534, 6.562, 19.571], [1.866, 8.564, 21.702], [1.834, 7.634, 18.058], [1.869, 0.59, 21.897], [3.619, 9.976, 22.186], [5.368, 8.564, 21.704], [7.02, 3.774, 17.699], [0.122, 6.16, 23.71], [3.619, 3.353, 23.657], [8.869, 5.838, 21.901], [0.119, 8.6, 23.659], [5.367, 3.314, 21.701], [7.115, 3.352, 23.656], [7.118, 8.602, 23.662], [3.62, 0.913, 23.711], [9.32, 7.482, 17.651], [0.375, 2.295, 19.425], [3.834, 6.582, 15.877], [3.619, 4.725, 22.186], [0.119, 9.975, 22.189], [7.149, 0.604, 20.21], [3.632, 5.716, 20.01], [0.12, 3.352, 23.655], [7.118, 0.913, 23.715], [1.869, 3.315, 21.701], [7.174, 7.694, 19.345], [8.565, 2.563, 18.382], [3.62, 6.162, 23.713], [3.65, 10.351, 20.122], [8.868, 8.564, 21.704], [5.371, 0.589, 21.897], [0.157, 9.018, 18.386], [6.74, 7.136, 16.28], [5.368, 5.839, 21.898], [2.226, 1.072, 14.428], [7.118, 9.975, 22.191], [4.959, 1.315, 15.12], [1.87, 7.31, 23.284], [5.28, 1.0, 19.613], [10.539, 9.782, 16.339], [8.738, 1.071, 16.629], [8.868, 0.588, 21.902], [5.713, 10.468, 17.953], [5.37, 2.06, 23.284], [8.694, 5.072, 18.158], [8.869, 2.06, 23.286], [5.368, 7.31, 23.287], [7.117, 6.163, 23.711], [2.768, 2.202, 17.096], [1.966, 1.059, 19.786], [7.82, 9.712, 16.151], [0.12, 0.913, 23.711], [1.87, 2.062, 23.284], [1.91, 4.635, 18.218], [0.132, 10.295, 20.164], [1.703, 6.207, 19.549], [7.117, 4.726, 22.186], [0.052, 4.998, 19.949], [0.12, 4.726, 22.185], [9.052, 10.478, 18.313], [5.628, 2.757, 18.7], [7.177, 2.253, 16.314], [8.755, 6.531, 19.629], [1.872, 5.84, 21.894], [10.461, 3.816, 18.058], [3.615, 8.603, 23.656], [8.868, 3.314, 21.702], [3.743, 3.565, 18.036], [5.452, 5.695, 15.803], [3.454, 2.382, 19.654], [1.454, 4.91, 11.593], [5.266, 2.34, 12.824], [8.284, 0.545, 11.902], [5.907, 2.764, 14.601], [7.662, 2.411, 13.865], [4.774, 7.961, 18.05], [5.053, 3.732, 16.308], [2.82, 9.561, 15.961], [7.06, 5.227, 20.106], [8.918, 6.173, 16.251], [5.496, 5.34, 17.941], [10.345, 5.03, 16.296], [5.55, 4.769, 14.196], [9.312, 9.166, 15.116], [0.059, 7.537, 19.85], [7.502, 4.848, 15.948], [3.238, 8.029, 16.925], [3.91, 10.381, 14.645], [6.149, 8.983, 16.863], [1.659, 10.437, 18.183], [10.483, 2.122, 16.642], [2.03, 0.913, 12.625]]}, "run_times": ["melt and quench of 2 cells with the learned potential PET-MAD, 64 runs (168 atoms): 3,096 to 5,842 s each on 4 vCPUs (AMD EPYC, Intel Xeon).", "r²SCAN relaxation, 127 runs (168 atoms): 116 to 860 s each on 16 vCPUs (AMD EPYC, Intel Xeon).", "HSE06 single point, 4 runs (168 atoms): 423 to 811 s each on 16 vCPUs (AMD EPYC, Intel Xeon)."]}